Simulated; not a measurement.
{"material": "amorphous SiO₂/largely crystalline HfO₂ with an oxide layer of 75% P and 25% Zr", "family": "dipole layers between amorphous silica and largely crystalline hafnia", "design": {"dopant": "Zr", "codopant": "P", "share": 75}, "added_cations_1e14_per_cm2": {"P": 5.44, "Zr": 1.81}, "method": "Learned potentials made this structure. NEP89 quenched the two films, and PET-MAD relaxed them, and then, with every mass set to 25 u, melted the middle of the stack at 5000 K, held it at 3200 K for 4.5 ps, cooled it to 1400 K in 9 ps and then to 100 K, and relaxed it. r²SCAN at 500 eV (PAW, Γ point, dipole correction) then relaxed it for up to 12 steps, towards 0.12 eV/Å. Atoms tagged 0 stayed where the potentials put them, and those tagged 2 moved as one body. The undoped stacks' and crystalline oxides' values were calculated beforehand in the DFT code, with the same PAW files. A threshold shift is the vacuum step of a blank, which is the same stack with a layer of HfO₂, less this stack's. In trials with P alone, no chain of bonds joined the silica to the hafnia in 3 of 16 cells. The shift of such a cell is that of two separate faces with the oxide between them, and not of a bonded gate stack.", "check_against_measurements": "This method missed its check: for six elements, differences between mean shifts were 0.32 V off, where 0.25 was allowed and predicting no change gives 0.44. That supports a large change's direction, and not its size. The other quantities are unchecked. No measured shift was compared for P. No measured shift was compared for Zr.", "limits": "There is no silicon channel, gate metal or fixed charge, and the layer was put at the interface by hand. The potentials have no explicit long-range electrostatics. PET-MAD's energies favour large dipoles more than r²SCAN's do, so it probably exaggerates differences between layers. The slab's free faces can set its gap. The melt's height is fixed by an assumed volume for each oxide, which the added thickness mostly repeats.", "note": "This is one small glass. Its step scatters from glass to glass by 0.6 to 1.2 V, depending on the layer, so only the mean of many is a prediction. A state's shares are as the DFT code divides it among the atoms, and another division would give other shares.", "zero_of_the_shifts": "The blank only adds HfO₂ to HfO₂, which should shift nothing, yet its vacuum step lies 0.26 ± 0.05 V from that of the stack with no layer, for an unknown cause. So the zero of these shifts is unsure by about that much, and those from the blank were mostly more negative than the measured ones.", "threshold_shift_of_all_cells_V": {"mean": -0.471, "standard_error": 0.108, "cells": 128, "mean_from_the_stack_with_no_layer": -0.206}, "r2SCAN": {"vacuum_step_hafnia_less_silica_eV": -0.401, "slab_gap_eV": 4.003, "highest_filled_state_shares": {"O": 0.95, "Si": 0.0, "Hf": 0.05, "P": 0.0, "Zr": 0.0}, "lowest_empty_state_shares": {"O": 0.33, "Si": 0.02, "Hf": 0.11, "P": 0.02, "Zr": 0.53}, "threshold_shift_V": -1.428, "largest_force_left_eV_per_angstrom": 0.117, "dopants": {"P": {"effective_coordination_number": 3.9, "oxygen_bond_angstrom": 1.533, "share_of_its_oxygens_on_Si": 0.23, "share_of_its_oxygens_on_Hf": 0.45}, "Zr": {"effective_coordination_number": 4.44, "oxygen_bond_angstrom": 2.013, "share_of_its_oxygens_on_Si": 0.3, "share_of_its_oxygens_on_Hf": 0.4}}, "Si_O_Si_bridges": 43, "oxygens_on_one_Si": 10, "O_O_bonds": 0}, "structure_from_the_learned_potentials": {"cell_angstrom": [10.5, 10.5, 30.0], "elements": "O O Si O O Si O O O O Si Si O Si O O Si Si Si O Si O O O Si Si O O O O Si Si O O O O Si O O O O O Si O Si Si O Si O O O O Si O O O O O O O O Si O Si Si Si O O Si O O O O O Hf O O O O O O Hf Hf Hf Hf O Hf Hf O O O O O O O Hf O Hf O O O O O O Hf O Hf Hf O O Hf O Hf O O O O O Hf Hf Hf O O Hf O O O Hf O O O Hf Hf O O Hf O O O O Hf Hf O O P O O O O O O P Zr O O O O P O O O O O P O P Zr P O O O", "tags": "100111001101111001110010100101000110100000010100001100010110011111110101211221212111122111112222212112211222112221221111111122221112212212112222111111111111111111111111111", "positions_angstrom": [[10.369, 6.201, 10.461], [4.109, 6.675, 7.358], [1.584, 4.051, 7.881], [9.559, 9.342, 11.807], [5.986, 6.665, 11.175], [0.731, 4.925, 10.705], [2.352, 7.379, 5.605], [8.678, 5.124, 7.498], [4.136, 1.223, 10.343], [8.7, 3.444, 9.585], [1.629, 8.667, 6.325], [7.297, 6.944, 12.098], [0.076, 7.228, 12.737], [1.804, 9.126, 9.405], [7.073, 10.469, 12.111], [1.655, 8.47, 7.952], [7.398, 9.168, 8.414], [1.505, 6.725, 13.195], [8.44, 10.289, 11.202], [2.971, 2.927, 11.859], [3.836, 0.393, 6.183], [2.869, 3.189, 7.413], [3.999, 4.798, 13.374], [0.127, 3.354, 7.717], [3.299, 4.497, 11.981], [7.943, 5.652, 6.134], [7.91, 9.407, 5.314], [0.86, 8.42, 10.451], [6.96, 10.434, 7.494], [3.451, 9.194, 9.669], [5.672, 6.67, 7.778], [6.789, 10.482, 5.873], [5.194, 10.15, 5.633], [1.751, 0.296, 9.267], [2.655, 7.823, 13.212], [5.534, 3.272, 6.539], [10.047, 7.779, 11.265], [0.074, 8.82, 5.837], [6.182, 8.06, 8.473], [6.534, 6.389, 6.446], [7.602, 4.289, 5.262], [2.514, 9.981, 5.931], [3.943, 3.288, 6.184], [5.04, 1.576, 12.825], [9.007, 8.393, 6.04], [6.013, 0.306, 13.257], [3.984, 0.674, 7.788], [2.973, 6.073, 6.352], [8.116, 2.613, 7.165], [3.692, 1.853, 5.429], [0.072, 3.582, 11.336], [1.661, 4.422, 9.491], [9.042, 3.619, 8.013], [3.614, 4.779, 5.53], [7.008, 1.477, 5.229], [4.01, 5.06, 10.646], [8.846, 6.849, 5.487], [1.835, 5.387, 12.049], [8.418, 7.401, 11.083], [8.65, 8.45, 7.638], [5.913, 5.393, 8.746], [3.413, 0.294, 9.239], [9.212, 1.191, 10.887], [9.233, 2.774, 10.956], [3.655, 1.447, 11.873], [5.567, 5.348, 10.35], [6.955, 7.745, 13.433], [6.461, 3.717, 13.786], [7.038, 2.917, 5.999], [7.818, 9.763, 9.815], [1.665, 5.462, 7.103], [2.864, 0.209, 12.475], [0.484, 5.999, 24.765], [4.312, 4.15, 16.345], [3.024, 4.27, 20.635], [8.124, 7.74, 22.756], [5.404, 0.745, 22.951], [9.565, 2.801, 21.218], [8.169, 2.488, 24.71], [6.737, 8.922, 20.55], [0.479, 2.499, 24.77], [4.851, 2.716, 18.007], [5.099, 7.644, 20.507], [7.948, 2.238, 18.65], [4.014, 5.978, 17.391], [0.477, 9.502, 24.771], [6.877, 4.239, 24.338], [8.359, 7.635, 20.58], [8.214, 0.469, 19.674], [5.039, 9.662, 13.933], [4.564, 7.335, 18.675], [6.679, 6.252, 20.534], [8.124, 4.237, 22.752], [8.169, 9.485, 24.716], [5.404, 4.244, 22.948], [1.626, 7.75, 24.342], [0.154, 0.747, 22.954], [2.945, 0.788, 20.609], [2.874, 7.756, 22.755], [4.214, 2.434, 21.113], [9.564, 9.158, 20.88], [8.124, 0.736, 22.758], [5.404, 7.748, 22.95], [6.517, 3.575, 18.027], [2.76, 9.639, 14.174], [0.152, 7.749, 22.955], [4.288, 2.495, 23.237], [6.875, 7.74, 24.341], [7.95, 7.701, 16.236], [3.265, 10.24, 16.159], [1.624, 0.749, 24.345], [8.174, 5.984, 24.711], [9.54, 2.494, 23.239], [3.933, 4.375, 18.799], [5.728, 2.493, 24.765], [2.92, 9.501, 24.715], [10.062, 1.821, 18.603], [1.28, 10.4, 20.414], [7.728, 4.488, 20.747], [10.198, 10.37, 19.257], [0.143, 3.438, 19.782], [1.331, 10.057, 17.82], [1.359, 5.014, 19.987], [6.518, 0.558, 20.711], [2.875, 4.248, 22.752], [2.925, 6.0, 24.706], [2.922, 2.503, 24.714], [9.542, 5.994, 23.239], [1.881, 2.52, 20.269], [9.458, 9.21, 17.622], [4.094, 5.998, 21.161], [9.538, 9.496, 23.242], [6.873, 0.74, 24.342], [5.391, 1.786, 16.098], [5.731, 5.993, 24.762], [4.292, 5.996, 23.233], [9.237, 5.899, 21.158], [0.154, 4.244, 22.954], [8.79, 4.094, 19.079], [4.368, 9.713, 21.017], [1.629, 4.247, 24.34], [4.287, 9.497, 23.24], [5.727, 9.493, 24.768], [2.875, 0.754, 22.758], [6.644, 0.846, 16.005], [0.427, 2.913, 14.807], [7.821, 5.45, 12.657], [8.688, 7.087, 18.579], [1.432, 8.447, 15.446], [6.296, 9.923, 16.395], [1.791, 1.736, 16.622], [9.04, 7.804, 17.296], [6.231, 8.201, 15.23], [5.845, 1.167, 18.941], [6.986, 0.851, 14.474], [7.013, 2.615, 20.631], [2.134, 6.517, 16.99], [7.161, 4.08, 12.513], [6.289, 4.098, 11.207], [3.318, 0.99, 18.389], [1.229, 0.465, 14.531], [10.25, 6.958, 16.602], [2.898, 2.289, 14.517], [2.42, 0.405, 17.256], [8.222, 3.025, 12.237], [1.454, 1.904, 15.028], [4.58, 3.326, 14.626], [1.168, 7.066, 15.943], [4.975, 6.919, 15.889], [1.256, 6.081, 14.714], [7.816, 1.416, 16.744]]}, "structure_after_r2SCAN": {"cell_angstrom": [10.5, 10.5, 30.0], "elements": "O O Si O O Si O O O O Si Si O Si O O Si Si Si O Si O O O Si Si O O O O Si Si O O O O Si O O O O O Si O Si Si O Si O O O O Si O O O O O O O O Si O Si Si Si O O Si O O O O O Hf O O O O O O Hf Hf Hf Hf O Hf Hf O O O O O O O Hf O Hf O O O O O O Hf O Hf Hf O O Hf O Hf O O O O O Hf Hf Hf O O Hf O O O Hf O O O Hf Hf O O Hf O O O O Hf Hf O O P O O O O O O P Zr O O O O P O O O O O P O P Zr P O O O", "tags": "100111001101111001110010100101000110100000010100001100010110011111110101211221212111122111112222212112211222112221221111111122221112212212112222111111111111111111111111111", "positions_angstrom": [[10.502, 6.154, 10.47], [4.109, 6.675, 7.358], [1.584, 4.051, 7.881], [9.687, 9.304, 11.765], [6.122, 6.638, 11.174], [0.84, 4.87, 10.728], [2.352, 7.379, 5.605], [8.678, 5.124, 7.498], [4.309, 1.166, 10.323], [8.746, 3.435, 9.588], [1.629, 8.667, 6.325], [7.474, 6.903, 12.037], [0.209, 7.198, 12.739], [1.901, 9.1, 9.405], [7.236, 10.456, 12.066], [1.655, 8.47, 7.952], [7.398, 9.168, 8.414], [1.651, 6.699, 13.17], [8.576, 10.252, 11.154], [3.142, 2.888, 11.808], [3.836, 0.393, 6.183], [2.869, 3.189, 7.413], [4.14, 4.762, 13.378], [0.127, 3.354, 7.717], [3.422, 4.458, 12.003], [7.943, 5.652, 6.134], [7.91, 9.407, 5.314], [1.005, 8.361, 10.461], [6.96, 10.434, 7.494], [3.552, 9.148, 9.61], [5.672, 6.67, 7.778], [6.789, 10.482, 5.873], [5.194, 10.15, 5.633], [1.849, 0.269, 9.342], [2.821, 7.774, 13.128], [5.534, 3.272, 6.539], [10.183, 7.734, 11.255], [0.074, 8.82, 5.837], [6.182, 8.06, 8.473], [6.534, 6.389, 6.446], [7.602, 4.289, 5.262], [2.514, 9.981, 5.931], [3.943, 3.288, 6.184], [5.245, 1.565, 12.796], [9.007, 8.393, 6.04], [6.213, 0.295, 13.233], [3.984, 0.674, 7.788], [2.973, 6.073, 6.352], [8.116, 2.613, 7.165], [3.692, 1.853, 5.429], [0.157, 3.526, 11.328], [1.732, 4.374, 9.484], [9.042, 3.619, 8.013], [3.614, 4.779, 5.53], [7.008, 1.477, 5.229], [4.084, 5.088, 10.67], [8.846, 6.849, 5.487], [1.936, 5.309, 12.064], [8.562, 7.378, 10.996], [8.65, 8.45, 7.638], [5.913, 5.393, 8.746], [3.507, 0.263, 9.26], [9.355, 1.143, 10.795], [9.329, 2.719, 10.917], [3.856, 1.422, 11.862], [5.638, 5.34, 10.36], [7.22, 7.703, 13.385], [6.625, 3.753, 13.761], [7.038, 2.917, 5.999], [7.888, 9.74, 9.793], [1.665, 5.462, 7.103], [3.088, 0.163, 12.442], [1.008, 6.135, 24.679], [4.537, 4.153, 16.353], [3.512, 4.406, 20.567], [8.648, 7.876, 22.67], [5.928, 0.881, 22.865], [10.087, 3.001, 21.102], [8.692, 2.624, 24.625], [7.223, 9.055, 20.479], [1.002, 2.635, 24.684], [5.312, 2.785, 18.015], [5.583, 7.766, 20.427], [8.432, 2.338, 18.518], [4.402, 6.032, 17.396], [1.001, 9.637, 24.686], [7.4, 4.375, 24.252], [8.828, 7.754, 20.53], [8.696, 0.59, 19.589], [5.28, 9.621, 13.894], [4.999, 7.438, 18.601], [7.165, 6.364, 20.496], [8.648, 4.373, 22.667], [8.692, 9.621, 24.631], [5.927, 4.38, 22.862], [2.15, 7.886, 24.256], [0.677, 0.883, 22.868], [3.429, 0.909, 20.534], [3.398, 7.892, 22.67], [4.726, 2.554, 21.005], [10.061, 9.259, 20.775], [8.648, 0.872, 22.672], [5.927, 7.884, 22.864], [6.983, 3.591, 17.785], [3.033, 9.582, 14.132], [0.675, 7.885, 22.87], [4.812, 2.631, 23.151], [7.398, 7.876, 24.255], [8.339, 7.776, 16.152], [3.64, 10.23, 16.065], [2.148, 0.885, 24.26], [8.697, 6.12, 24.625], [10.063, 2.63, 23.154], [4.543, 4.512, 18.808], [6.251, 2.629, 24.679], [3.443, 9.637, 24.63], [10.542, 1.902, 18.49], [1.736, 10.591, 20.334], [8.284, 4.605, 20.657], [10.665, 10.453, 19.178], [0.651, 3.549, 19.618], [1.793, 10.013, 17.793], [1.89, 5.13, 19.791], [7.008, 0.671, 20.638], [3.399, 4.383, 22.666], [3.448, 6.136, 24.62], [3.446, 2.638, 24.628], [10.065, 6.129, 23.153], [2.392, 2.659, 20.164], [9.876, 9.26, 17.544], [4.574, 6.14, 21.083], [10.061, 9.632, 23.157], [7.397, 0.876, 24.257], [5.715, 1.812, 16.072], [6.255, 6.129, 24.676], [4.815, 6.132, 23.148], [9.765, 6.035, 21.061], [0.677, 4.38, 22.868], [9.274, 4.193, 18.938], [4.858, 9.838, 20.936], [2.153, 4.383, 24.254], [4.811, 9.633, 23.155], [6.25, 9.628, 24.683], [3.398, 0.89, 22.673], [6.951, 0.853, 15.962], [0.666, 2.822, 14.836], [8.018, 5.387, 12.516], [8.993, 7.175, 18.517], [1.78, 8.412, 15.447], [6.584, 9.932, 16.356], [2.143, 1.692, 16.58], [9.403, 7.869, 17.243], [6.576, 8.201, 15.206], [6.289, 1.234, 18.887], [7.228, 0.828, 14.414], [7.52, 2.754, 20.469], [2.505, 6.465, 16.919], [7.286, 4.047, 12.454], [6.358, 4.07, 11.188], [3.76, 1.014, 18.286], [1.508, 0.394, 14.528], [10.602, 6.948, 16.629], [3.133, 2.254, 14.44], [2.843, 0.392, 17.197], [8.289, 2.936, 12.174], [1.722, 1.836, 15.015], [4.788, 3.322, 14.656], [1.497, 7.033, 15.933], [5.364, 6.881, 15.851], [1.473, 6.06, 14.692], [8.17, 1.379, 16.651]]}, "run_times": ["melt and quench of 2 cells with the learned potential PET-MAD, 64 runs (171 atoms): 2,041 to 5,690 s each on 4 vCPUs (AMD EPYC, Intel Xeon).", "r²SCAN relaxation, 128 runs (171 atoms): 149 to 889 s each on 16 vCPUs (AMD EPYC, Intel Xeon).", "HSE06 single point, 4 runs (171 atoms): 454 to 640 s each on 16 vCPUs (AMD EPYC, Intel Xeon)."]}